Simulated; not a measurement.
{"formula": "Yb4Rh7As6", "space_group": "Im-3m", "property": "electric field gradients and quadrupole couplings", "method": {"name": "r²SCAN", "program": "dft", "known_error": "In our tests on 74 crystals, none a known magnet or with a U, 83 quadrupole couplings lay typically 10% from the measured ones, but small ones can be far off, and in four salts with nearly degenerate d orbitals Fe's Mössbauer splittings were mostly 1.6 to 3 times too large."}, "notes": ["The gradients are for atoms at rest. Vzz is the tensor's principal value of largest size. A coupling is the size of eQVzz/h, for the isotope's tabulated quadrupole moment Q (Stone, IAEA, INDC(NDS)-0833, 2021). A site's number counts its element's sites in the structure's order.", "Spin–orbit coupling is left out, which can move the gradients at and beside Yb. In our tests it moved some heavy elements' by next to nothing, and Bi's in Bi₂Se₃ by over half.", "The gradients are those of the magnetic state, whose order, uneven filling of the orbitals or slight distortion can give a site a gradient or an asymmetry that the structure's symmetry forbids. Where it makes a site's atoms differ, the largest is given. An NQR line leaves out the hyperfine field of that order, which would split it.", "The remaining notes are on the crystal's structure and ground state.", "r²SCAN binds trivalent Yb too weakly, by about 0.6 eV for each Yb atom beyond its usual error, and divalent YbCl₂ by 0.4, in our tests against measurement. It also puts Yb's filled 4f levels too high, which narrows the gap of a compound of divalent Yb or closes it.", "r²SCAN can give a metal moments that are too large, or that the real one lacks, and can choose the wrong order."], "caution": "Some of these results are doubtful; see the notes after them.", "values": {"sites": {"Yb": {"Vzz_1e21_V_per_m2": null}, "Rh1": {"Vzz_1e21_V_per_m2": 0.0}, "Rh2": {"Vzz_1e21_V_per_m2": 1.22, "asymmetry": 0.0}, "As": {"Vzz_1e21_V_per_m2": 4.59, "asymmetry": 0.0, "Vzz_axis": "along ⟨100⟩ (towards a neighbouring Rh)", "isotope": "75As", "quadrupole_coupling_size_MHz": 34.5, "highest_NQR_line_MHz": 17.2}}}, "structure": {"cell": {"a": 8.323}, "sites": [["Yb", "8c", 0.25, 0.25, 0.25], ["Rh", "2a", 0, 0, 0], ["Rh", "12d", 0.25, 0, 0.5], ["As", "12e", 0.3202, 0, 0]], "relaxed_in": "r²SCAN", "starting_structure": "a measured one from the Crystallography Open Database"}, "ground_state": {"method": "r²SCAN", "program": "dft", "energy_above_hull_meV_per_atom": 0, "magnetic_order": "ferromagnetic", "kind_of_order_is_decided_in_this_method": false}, "notes_on_the_results": {"notes": ["In 10²¹ V/m², Vzz comes out as +10.4 (asymmetry 0.00) at Yb. That isn't given as a value, since the f shell may be partly filled, and this calculation can't be relied on for which of its orbitals are filled.", "Among the atoms of As, Vzz lies along 3 different directions.", "By Löwdin's projections, As's p orbital along the axis of Vzz holds 1.12 electrons, and the two across it 1.20 each on average. These counts move charge from anions to cations, so they compare only between sites with like neighbours, and to about 0.03 electron. In our tests an imbalance of under 0.2 electron followed the gradient poorly.", "At Rh2, a coarser mesh of k-points may change the gradient by up to a quarter, or by 0.04 × 10²¹ V/m² where it is small.", "The remaining notes are on the crystal's structure and ground state.", "The magnetic order is undecided, since the lowest states are too close to rank with confidence.", "Spin–orbit coupling takes the ground state's density of states at the Fermi level from 1.45 to 2.17 per eV per atom. So large a change may come from a sharp peak, and is then unreliable."]}, "run_times": {"this_property": ["r²SCAN single point with electric field gradients, 2 runs (17 atoms, spin-polarised): 30 s (7×7×7 k-mesh) and 51 s (9×9×9 k-mesh) on 16 vCPUs (AMD EPYC).", "r²SCAN single point (17 atoms, 8×8×8 k-mesh, spin-polarised): 68 s on 16 vCPUs (AMD EPYC).", "Together these used 40 vCPU-minutes."]}}